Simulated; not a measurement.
{"formula": "WNi4Ru", "space_group": "Cmmm", "property": "Mössbauer parameters", "of": {"nucleus": "99Ru"}, "method": {"name": "r²SCAN", "program": "dft", "known_error": "In our tests its isomer shifts missed 11 measured ones by 0.06 mm/s on average, of a range of 1.9."}, "notes": ["The parameters are for atoms at rest. Velocities are for the γ ray of 89.4 keV. The coupling is eQVzz, for the excited level's tabulated quadrupole moment Q of +231 mb (Stone, IAEA, INDC(NDS)-0833, 2021).", "The isomer shift is against Ru metal, from the density at the nucleus by a straight line that is fitted to the measured shifts of 11 sites. Four of those are complex ions, which we calculated in salts of our own choice. We haven't compared this nucleus's calculated couplings with measured ones.", "Spin–orbit coupling is left out, which can move the gradients at and beside W. In our tests it moved some heavy elements' by next to nothing, and Bi's in Bi₂Se₃ by over half."], "structure": {"cell": {"a": 3.67, "b": 10.516, "c": 3.675}, "sites": [["W", "2a", 0, 0, 0], ["Ni", "4i", 0, 0.3308, 0], ["Ni", "4j", 0, 0.1711, 0.5], ["Ru", "2c", 0.5, 0, 0.5]], "relaxed_in": "r²SCAN", "starting_structure": "a calculated one from the Alexandria database"}, "values": {"sites": {"Ru": {"isomer_shift_mm_per_s": 0.06, "quadrupole_coupling_mm_per_s": -0.17, "Vzz_1e21_V_per_m2": -2.22, "asymmetry": 0.05, "Vzz_axis": "along b"}}}, "ground_state": {"method": "r²SCAN", "program": "dft", "energy_above_hull_meV_per_atom": 63, "magnetic_order": "none"}, "notes_on_the_results": {"notes": ["By Löwdin's projections, Ru's d orbitals hold 7.39 electrons, and dxy + dx²−y² − (dxz + dyz)/2 − dz² is −0.01, with z along the axis of Vzz. These counts move charge from anions to cations, so they compare only between sites with like neighbours, and to about 0.03 electron. A positive imbalance makes Vzz more positive, but uneven p orbitals, which aren't counted, often outweigh it."]}, "run_times": {"this_property": ["r²SCAN single point with electric field gradients (6 atoms, 5,760 k-points): 25 s on 16 vCPUs (AMD EPYC).", "r²SCAN single point with electric field gradients (6 atoms, 2,700 k-points): 50 s on 4 vCPUs (AMD EPYC).", "r²SCAN single point (6 atoms, 1,200 k-points): 32 s on 4 vCPUs (AMD EPYC).", "Together these used 12 vCPU-minutes."]}}